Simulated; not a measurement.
{"formula": "Li2ScReN4", "space_group": "I2_12_12_1", "property": "relaxed structure and formation energy", "method": {"name": "r²SCAN", "program": "dft", "known_error": "On compounds other than oxides and halides in our tests, it missed measured formation enthalpies by 0.06 eV per atom and volumes by 1.6% on average. Its competing phases and elements may have used any of our builds. Put on one zero, their energies agreed within 0.13 meV per atom in nine of ten, but about one magnetic run in fifty ended in another state."}, "notes": ["A learned potential took the relaxation's first steps, and DFT finished it. No distortion of lower symmetry was looked for, except any that an order of spins or orbitals brings, so the crystal may be unstable against one.", "The values with spin–orbit coupling rest on a further run, with no atom moved. All the others leave it out.", "The hull is built from a list of measured and predicted phases of these elements, in the same method. Most of those were relaxed by a learned potential and then loosely by DFT, which in a few left the potential's cell as it was.", "In our tests the cohesive energies of 22 transition metals missed by 0.4 eV per atom on average, and a compound carries its elements' errors in proportion.", "A label such as Li1 counts that element's sites, in the structure's order.", "The formation energy is relative to bcc Li, hcp Sc (ferromagnetic in r²SCAN, unlike the real metal; the moments lower that metal by about 40 meV per Sc atom), hcp Re and N₂ molecules.", "Our list of phases has no other structure of this formula, so none was compared.", "The gap in r²SCAN is typically 20 to 30% too narrow, by our tests."], "values": {"formation_energy_eV_per_atom": -0.932, "energy_above_hull_meV_per_atom": 112, "cohesive_energy_eV_per_atom": 5.17, "band_gap_eV": 2.48, "gap_is_direct": false, "least_direct_gap_eV": 2.62, "density_g_per_cm3": 4.82, "volume_Å3_per_atom": 12.97, "magnetic_order": "none", "formation_energy_with_spin_orbit_eV_per_atom": -0.923, "band_gap_with_spin_orbit_eV": 2.43, "least_direct_gap_with_spin_orbit_eV": 2.6, "dimensions_of_bonding": 3, "is_polar": false, "nearest_neighbours_Å": {"Re–N": 1.8, "Li–N": 2.01, "Sc–N": 2.07}, "neighbours": {"Li1": "4 N (2 at 2.06 and 2 at 2.09 Å) [LiN₄, with angles of 85, 108, 110 and 128°]", "Li2": "4 N (2 at 2.01 and 2 at 2.21 Å) [LiN₄ tetrahedron, angles 89 to 122°]", "Sc": "4 N (2 at 2.07 and 2 at 2.09 Å), 7 Li at 2.97 to 3.37 Å and 4 Re (2 at 3.28 and 2 at 3.40 Å) [ScN₄ tetrahedron, angles 96 to 119°]", "Re": "4 N (2 at 1.80 and 2 at 1.82 Å), 7 Li (1 at 2.67 and 6 at 3.35 to 3.37 Å) and 4 Sc (2 at 3.28 and 2 at 3.40 Å) [ReN₄ tetrahedron, angles 103 to 114°]", "N1": "1 Re at 1.82 Å, 2 Li at 2.06 and 2.21 Å and 1 Sc at 2.09 Å", "N2": "1 Re at 1.80 Å, 2 Li at 2.01 and 2.09 Å and 1 Sc at 2.07 Å"}, "shortest_distances_of_other_pairs_Å": {"Li–Li": 3.3, "Sc–Sc": 3.94}, "lowest_mixture_of_other_formulas": [{"formula": "LiReN2", "space_group": "P6_3/mmc", "share_of_atoms": 0.375, "formation_energy_eV_per_atom": -0.665, "structure_is_from": "our own calculations"}, {"formula": "Li5ReN4", "space_group": "Pmmn", "share_of_atoms": 0.312, "formation_energy_eV_per_atom": -0.795, "structure_is_from": "the Materials Project"}, {"formula": "ScN", "space_group": "Fm-3m", "share_of_atoms": 0.25, "formation_energy_eV_per_atom": -2.18, "structure_is_from": "the Materials Project"}, {"formula": "N2", "space_group": "Pa-3", "share_of_atoms": 0.062, "formation_energy_eV_per_atom": -0.016, "structure_is_from": "the Materials Project"}], "energy_above_that_mixture_meV_per_atom": 112}, "structure": {"cell": {"a": 6.732, "b": 7.651, "c": 8.055}, "sites": [["Li", "4b", 0.25, 0.0698, 0], ["Li", "4c", 0, 0.25, 0.3212], ["Sc", "4c", 0, 0.25, 0.6903], ["Re", "4b", 0.25, 0.4191, 0], ["N", "8d", 0.024, 0.4513, 0.5166], ["N", "8d", 0.2396, 0.2719, 0.1744]], "relaxed_in": "r²SCAN", "before_relaxation": {"source": "a calculated one from the Alexandria database", "space_group": "I2_12_12_1", "cell": {"a": 6.782, "b": 7.731, "c": 8.133}, "sites": [["Li", "4b", 0.25, 0.0708, 0], ["Li", "4c", 0, 0.25, 0.3217], ["Sc", "4c", 0, 0.25, 0.689], ["Re", "4b", 0.25, 0.42, 0], ["N", "8d", 0.0233, 0.4497, 0.5154], ["N", "8d", 0.2412, 0.2724, 0.1749]]}}, "notes_on_the_results": {"notes": ["Through its 4 N, Li1 shares an edge with 1 Re, and corners with 4 Li (Li–N–Li 101 to 111°), 4 Sc and 2 Re. Through its 4 N, Li2 shares an edge with 1 Sc, and corners with 4 Li (Li–N–Li 101 to 111°), 2 Sc and 4 Re. Through its 4 N, Sc shares an edge with 1 Li, and corners with 6 Li and 4 Re. Through its 4 N, Re shares an edge with 1 Li, and corners with 6 Li and 4 Sc.", "No moments survive from a start with parallel spins.", "The band gap is indirect, from Γ to a point near k = (0, 0.66, 0). The least direct gap lies at Γ. Here k is in the reciprocal axes of the conventional cell."]}, "run_times": {"relaxation_and_ground_state": ["The learned potential PET-MAD, first guess at the structure, which DFT may not use (16 atoms): 13 s on 4 vCPUs (AMD EPYC).", "r²SCAN single point, 3 runs (16 atoms): from 12 s (3×3×3 k-mesh) to 34 s (192 k-points) on 4 vCPUs (Intel Xeon), summing to 72 s.", "r²SCAN relaxation (16 atoms, 45 k-points, 7 steps): 21 s on 4 vCPUs (Intel Xeon).", "r²SCAN single point with band energies, 3 runs (16 atoms, 45 k-points): from 15 s (bands at 11 k-points) to 30 s (bands at 51 k-points) on 4 vCPUs (Intel Xeon), summing to 68 s.", "r²SCAN+SOC single point with band energies (16 atoms, 3×3×3 k-mesh, bands at 9 k-points): 9 s on 16 vCPUs (Intel Xeon).", "Together these used 14 vCPU-minutes."]}}